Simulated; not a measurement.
{"formula": "Hf6IrSn", "space_group": "R-3", "property": "optical response and colour of a metal", "method": {"name": "r²SCAN", "program": "dft", "known_error": "In our tests on 21 metals, its reflectance near 633 nm missed the measured one by 4 percentage points in the median, but by 19 to 28 in copper, TiN and AuAl₂, and in an earlier test by 38 in VN."}, "notes": ["The spectrum is that of independent particles, without local fields or spin–orbit coupling. The free electrons' damping isn't calculated, but taken as 0.1 eV. The transitions between bands are smeared by 0.1 eV, and their lifetimes, which would smooth peaks and dips, are left out.", "A reflectance is a flat surface's at normal incidence, and the colour is that of its mirror reflection in daylight. They and ε are means over polarisations. The film is free-standing and has that mean ε, and the sunlight is AM1.5G. The sphere is far smaller than the wavelength, and a value for a range is a mean over photon energy.", "The lowest plasmon is taken as the first energy at which ε₁ rises through zero with an ε₂ under 2, or under 5 if that zero is sharp. The strongest peak of energy loss can lie far higher. Over 8 eV ε₁ often grazes zero, so the plasmon can be many eV wide, and another zero could have counted. Its energy hasn't been tested against measurement."], "values": {"unscreened_plasma_energy_of_free_electrons_eV": 2.58, "least_unscreened_plasma_energy_over_polarisations_eV": 2.33, "polarisation_of_plasmon_and_onset": "across c", "lowest_plasmon_eV": 16.51, "interband_onset_eV": null, "reflectance_percent": {"450 nm": 50, "550 nm": 56, "633 nm": 56, "650 nm": 56}, "permittivity_at_633_nm": {"ε1": 1.6, "ε2": 24}, "interband_ε2": {"0.5 eV": 79, "0.75 eV": 56, "1 eV": 37, "1.25 eV": 30, "1.5 eV": 28, "2 eV": 24, "3 eV": 14, "5 eV": 10}, "colour_CIELAB": {"L*": 79, "a*": -2, "b*": 6, "C*": 6}, "sunlight_absorbed_by_an_opaque_piece_percent": 43, "daylight_through_a_10_nm_film_percent": 21, "width_of_hyperbolic_range_eV": 0.0, "absorption_of_a_small_sphere_in_water_um2_per_um3": {"400 to 700 nm": 14, "700 to 1350 nm": 4.7}, "mean_interband_ε2_from_800_to_2500_nm": 43}, "structure": {"cell": {"a": 8.042, "c": 8.944}, "sites": [["Hf", "18f", 0.0162, 0.2427, 0.222], ["Ir", "3a", 0, 0, 0], ["Sn", "3b", 0, 0, 0.5]], "relaxed_in": "r²SCAN", "starting_structure": "a calculated one from the Alexandria database"}, "ground_state": {"method": "r²SCAN", "program": "dft", "energy_above_hull_meV_per_atom": 93, "magnetic_order": "none"}, "notes_on_the_results": {"notes": ["The free electrons' plasma energy is 2.58 eV (2.7 across c and 2.3 along c). The plasmon is given for light polarised across c, where the crystal conducts best. That polarisation's ε₁ first rises through zero at 1.08 eV, but with an ε₂ of 34 that is too damped to count as a plasmon. The lowest zero that is sharp, or has little loss, is the plasmon at 16.51 eV.", "For light polarised across c, the ε₂ of the transitions between bands is already over 1 at 0.3 eV, the lowest energy that is looked at, so no onset is given. A clear window, in which it stays under 1 just above the plasmon, is looked for only where the plasmon lies under 5 eV.", "At 633 nm, depending on the polarisation, it reflects 58% across c and 52% along c, a contrast of 6 points.", "The absorption of a small sphere of it in water has no strong, clear peak between 0.5 and 5 eV, but rises to 50 μm² per μm³ by 5 eV. The sphere's plasmon needs ε₁ near −3.5 and a small ε₂.", "From 0.3 eV, the lowest energy that is looked at, to 0.95 eV, ε₁ is negative for one polarisation and positive for another, and that is the widest of several such stretches. But to count as hyperbolic it has to be larger in size than ε₂ in both, and no such range is 0.05 eV wide. Within that stretch it comes nearest at 0.71 eV, where ε is −6.2 + 62i across c and 5.7 + 60i along c."]}, "run_times": {"this_property": ["r²SCAN single point with independent-particle optics (8 atoms, 432 k-points, 177 bands, k·p interpolation between the k-points): 93 s on 4 vCPUs (AMD EPYC)."]}}